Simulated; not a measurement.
{"material": "amorphous SiO₂/largely crystalline HfO₂ with an oxide layer of 75% Ge and 25% Ta", "family": "dipole layers between amorphous silica and largely crystalline hafnia", "design": {"dopant": "Ta", "codopant": "Ge", "share": 75}, "added_cations_1e14_per_cm2": {"Ge": 5.44, "Ta": 1.81}, "method": "Learned potentials made this structure. NEP89 quenched the two films, and PET-MAD relaxed them, and then, with every mass set to 25 u, melted the middle of the stack at 5000 K, held it at 3200 K for 4.5 ps, cooled it to 1400 K in 9 ps and then to 100 K, and relaxed it. r²SCAN at 500 eV (PAW, Γ point, dipole correction) then relaxed it for up to 12 steps, towards 0.12 eV/Å. Atoms tagged 0 stayed where the potentials put them, and those tagged 2 moved as one body. The undoped stacks' and crystalline oxides' values were calculated beforehand in the DFT code, with the same PAW files. A threshold shift is the vacuum step of a blank, which is the same stack with a layer of HfO₂, less this stack's.", "check_against_measurements": "This method missed its check: for six elements, differences between mean shifts were 0.32 V off, where 0.25 was allowed and predicting no change gives 0.44. That supports a large change's direction, and not its size. The other quantities are unchecked. No measured shift was compared for Ge.", "limits": "There is no silicon channel, gate metal or fixed charge, and the layer was put at the interface by hand. The potentials have no explicit long-range electrostatics. PET-MAD's energies favour large dipoles more than r²SCAN's do, so it probably exaggerates differences between layers. The slab's free faces can set its gap. The melt's height is fixed by an assumed volume for each oxide, which the added thickness mostly repeats.", "note": "This is one small glass. Its step scatters from glass to glass by 0.6 to 1.2 V, depending on the layer, so only the mean of many is a prediction. A state's shares are as the DFT code divides it among the atoms, and another division would give other shares.", "zero_of_the_shifts": "The blank only adds HfO₂ to HfO₂, which should shift nothing, yet its vacuum step lies 0.26 ± 0.05 V from that of the stack with no layer, for an unknown cause. So the zero of these shifts is unsure by about that much, and those from the blank were mostly more negative than the measured ones. This layer's mean shift is negative from the blank and positive from the stack with no layer, so the calculation doesn't show which way it moves a threshold.", "threshold_shift_of_all_cells_V": {"mean": -0.209, "standard_error": 0.072, "cells": 126, "mean_from_the_stack_with_no_layer": 0.06}, "r2SCAN": {"vacuum_step_hafnia_less_silica_eV": -0.804, "slab_gap_eV": 3.965, "highest_filled_state_shares": {"Si": 0.0, "O": 0.95, "Hf": 0.05, "Ge": 0.0, "Ta": 0.0}, "lowest_empty_state_shares": {"Si": 0.01, "O": 0.42, "Hf": 0.18, "Ge": 0.04, "Ta": 0.35}, "threshold_shift_V": -0.676, "largest_force_left_eV_per_angstrom": 0.546, "dopants": {"Ge": {"effective_coordination_number": 4.23, "oxygen_bond_angstrom": 1.773, "share_of_its_oxygens_on_Si": 0.22, "share_of_its_oxygens_on_Hf": 0.65}, "Ta": {"effective_coordination_number": 5.13, "oxygen_bond_angstrom": 1.934, "share_of_its_oxygens_on_Si": 0.18, "share_of_its_oxygens_on_Hf": 0.73}}, "Si_O_Si_bridges": 41, "oxygens_on_one_Si": 13, "O_O_bonds": 0}, "structure_from_the_learned_potentials": {"cell_angstrom": [10.5, 10.5, 29.0], "elements": "Si O Si O O O O O O Si O O Si O O O Si O O O Si O O O Si O O O O O Si O Si Si Si Si Si Si O O O O O Si Si O O O Si O O Si O Si Si O O Si O Si O O O O Si O O O O O Si O O Hf O O O O O O O O Hf Hf O Hf O O Hf O O O O O O O O O Hf Hf Hf Hf Hf Hf Hf O Hf O O O O O Hf Hf Hf Hf O O O Hf O O O Hf O O O Hf O O O O O Hf Hf O O O O Hf O Hf O O O O Ge Ge O O O O O O O Ta O O O Ta O O Ge O Ge Ge Ge O O", "tags": "0010100110000100011111110000010100001110001101101101011001100100011011102112212211121121212121122212121112211112112122112222112222121221121212211111111111111111111111111", "positions_angstrom": [[4.132, 8.754, 5.788], [2.688, 8.373, 5.086], [2.876, 8.445, 13.038], [7.721, 10.191, 6.149], [0.274, 9.574, 16.122], [3.812, 10.216, 6.396], [1.936, 1.716, 5.907], [3.978, 2.988, 9.979], [4.045, 0.157, 10.186], [5.612, 3.394, 6.5], [0.353, 2.418, 7.996], [10.269, 0.332, 6.502], [8.254, 7.881, 8.324], [9.682, 2.725, 10.168], [8.756, 3.938, 7.759], [3.432, 5.638, 8.206], [9.342, 2.672, 8.59], [2.239, 1.152, 16.692], [1.971, 7.579, 12.025], [6.219, 3.679, 10.911], [4.234, 9.056, 10.504], [5.481, 5.627, 9.669], [7.61, 1.707, 13.767], [1.407, 6.277, 9.851], [0.407, 1.832, 6.458], [3.043, 1.366, 8.176], [9.001, 9.326, 8.306], [4.945, 4.82, 6.077], [0.233, 7.231, 5.408], [3.316, 7.516, 14.256], [9.237, 6.753, 5.846], [3.278, 8.093, 9.608], [8.638, 3.799, 6.132], [2.546, 6.866, 8.831], [3.883, 5.871, 6.651], [1.753, 7.31, 5.934], [0.754, 6.99, 11.169], [6.394, 4.497, 12.303], [3.05, 7.436, 17.869], [9.83, 2.774, 5.631], [2.514, 5.866, 5.756], [5.71, 3.415, 8.104], [0.6, 2.958, 12.373], [10.094, 6.739, 13.695], [7.04, 8.724, 5.93], [7.907, 4.184, 12.731], [4.107, 8.903, 12.097], [8.46, 1.379, 8.112], [5.278, 3.936, 9.602], [1.747, 1.595, 10.469], [4.424, 7.41, 6.676], [7.123, 7.283, 13.476], [5.634, 8.903, 5.126], [6.33, 6.855, 10.341], [0.288, 1.952, 11.137], [9.16, 6.843, 7.469], [8.917, 5.226, 5.419], [3.211, 1.533, 9.759], [7.806, 7.123, 9.7], [3.354, 1.25, 6.608], [6.888, 8.104, 7.452], [10.225, 8.186, 10.744], [7.098, 3.296, 5.835], [4.581, 2.198, 6.096], [8.854, 0.055, 7.262], [0.727, 1.404, 14.449], [5.319, 4.31, 13.46], [1.863, 7.658, 7.553], [7.545, 8.593, 12.611], [5.684, 8.33, 10.235], [0.625, 2.948, 13.988], [8.114, 7.74, 5.184], [9.16, 1.493, 23.859], [9.504, 3.145, 19.836], [0.566, 7.242, 19.026], [6.351, 1.491, 23.91], [9.161, 4.995, 23.857], [8.271, 8.429, 20.248], [1.421, 3.242, 22.098], [3.917, 8.492, 23.86], [6.976, 10.311, 19.013], [8.71, 8.88, 17.787], [4.363, 7.642, 15.952], [10.456, 10.24, 23.486], [8.284, 9.946, 15.085], [4.45, 0.487, 16.522], [3.912, 1.498, 23.855], [8.045, 4.996, 20.292], [7.789, 1.492, 22.387], [6.606, 1.163, 16.439], [3.952, 6.741, 21.901], [4.929, 1.198, 18.483], [9.167, 8.494, 23.86], [10.042, 0.605, 11.651], [2.091, 9.784, 13.529], [3.908, 4.995, 23.861], [6.35, 4.991, 23.911], [3.946, 3.249, 21.901], [9.324, 6.682, 19.8], [5.206, 6.742, 23.486], [5.108, 3.993, 15.521], [2.54, 4.993, 22.385], [1.571, 1.135, 18.753], [9.034, 10.321, 19.644], [6.774, 8.342, 18.347], [6.672, 3.242, 22.097], [10.458, 6.742, 23.482], [1.851, 3.807, 14.618], [10.42, 1.348, 20.016], [7.961, 1.644, 20.215], [0.989, 3.105, 18.678], [9.198, 3.241, 21.903], [4.151, 6.741, 19.615], [6.909, 1.763, 18.278], [7.788, 4.992, 22.386], [4.315, 10.268, 19.836], [9.2, 10.241, 21.902], [1.102, 4.993, 23.908], [5.526, 9.076, 16.963], [9.374, 9.308, 12.092], [1.101, 1.491, 23.914], [6.358, 8.494, 23.912], [6.675, 10.241, 22.094], [5.201, 3.242, 23.484], [5.334, 8.435, 19.825], [4.336, 2.276, 15.58], [6.676, 6.744, 22.1], [5.208, 10.24, 23.485], [1.425, 10.243, 22.098], [3.951, 10.239, 21.903], [2.794, 8.424, 20.28], [9.201, 6.744, 21.9], [0.576, 9.806, 18.894], [2.544, 8.493, 22.386], [2.537, 1.493, 22.387], [5.696, 3.759, 17.632], [2.814, 1.236, 20.255], [1.427, 6.744, 22.092], [10.23, 8.361, 13.53], [10.452, 3.241, 23.486], [8.081, 3.477, 18.387], [7.793, 8.492, 22.387], [1.108, 8.491, 23.909], [9.045, 0.952, 17.695], [3.63, 5.507, 15.828], [0.648, 6.302, 14.836], [8.102, 3.347, 14.246], [1.862, 5.27, 15.58], [10.492, 4.965, 19.912], [10.441, 6.046, 12.237], [5.498, 6.565, 17.852], [3.219, 9.445, 15.861], [7.119, 3.973, 15.496], [6.018, 7.283, 14.626], [2.707, 5.26, 19.907], [6.696, 5.02, 18.674], [5.316, 10.398, 14.615], [9.773, 3.544, 14.649], [7.938, 6.519, 18.297], [1.65, 10.47, 15.272], [5.486, 5.262, 20.036], [3.017, 9.989, 18.362], [1.406, 4.829, 18.843], [1.19, 5.272, 17.18], [9.145, 10.053, 16.602], [6.887, 0.508, 14.807], [1.818, 8.481, 18.749], [8.487, 6.527, 13.993], [6.512, 6.266, 11.985]]}, "structure_after_r2SCAN": {"cell_angstrom": [10.5, 10.5, 29.0], "elements": "Si O Si O O O O O O Si O O Si O O O Si O O O Si O O O Si O O O O O Si O Si Si Si Si Si Si O O O O O Si Si O O O Si O O Si O Si Si O O Si O Si O O O O Si O O O O O Si O O Hf O O O O O O O O Hf Hf O Hf O O Hf O O O O O O O O O Hf Hf Hf Hf Hf Hf Hf O Hf O O O O O Hf Hf Hf Hf O O O Hf O O O Hf O O O Hf O O O O O Hf Hf O O O O Hf O Hf O O O O Ge Ge O O O O O O O Ta O O O Ta O O Ge O Ge Ge Ge O O", "tags": "0010100110000100011111110000010100001110001101101101011001100100011011102112212211121121212121122212121112211112112122112222112222121221121212211111111111111111111111111", "positions_angstrom": [[4.132, 8.754, 5.788], [2.688, 8.373, 5.086], [2.856, 8.155, 13.024], [7.721, 10.191, 6.149], [0.739, 9.866, 15.778], [3.812, 10.216, 6.396], [1.936, 1.716, 5.907], [4.144, 2.869, 10.05], [4.023, 0.062, 10.278], [5.612, 3.394, 6.5], [0.353, 2.418, 7.996], [10.269, 0.332, 6.502], [8.254, 7.881, 8.324], [9.68, 2.716, 10.156], [8.756, 3.938, 7.759], [3.432, 5.638, 8.206], [9.342, 2.672, 8.59], [2.8, 1.158, 16.428], [2.053, 7.202, 12.039], [6.509, 3.655, 10.781], [4.253, 8.958, 10.571], [5.478, 5.58, 9.707], [7.792, 1.977, 13.394], [1.354, 6.272, 9.771], [0.407, 1.832, 6.458], [3.043, 1.366, 8.176], [9.001, 9.326, 8.306], [4.945, 4.82, 6.077], [0.233, 7.231, 5.408], [3.087, 7.234, 14.393], [9.237, 6.753, 5.846], [3.272, 8.061, 9.639], [8.638, 3.799, 6.132], [2.546, 6.866, 8.831], [3.883, 5.871, 6.651], [1.753, 7.31, 5.934], [0.748, 6.955, 11.12], [6.764, 4.473, 12.16], [3.568, 7.433, 17.588], [9.83, 2.774, 5.631], [2.514, 5.866, 5.756], [5.71, 3.415, 8.104], [0.777, 3.184, 12.129], [10.14, 6.68, 13.625], [7.04, 8.724, 5.93], [8.315, 4.315, 12.528], [4.168, 8.557, 12.149], [8.46, 1.379, 8.112], [5.378, 3.88, 9.627], [1.799, 1.596, 10.405], [4.424, 7.41, 6.676], [7.272, 7.299, 13.268], [5.634, 8.903, 5.126], [6.368, 6.823, 10.294], [0.372, 2.026, 11.081], [9.16, 6.843, 7.469], [8.917, 5.226, 5.419], [3.276, 1.474, 9.768], [7.841, 7.087, 9.669], [3.354, 1.25, 6.608], [6.888, 8.104, 7.452], [10.435, 8.333, 10.814], [7.098, 3.296, 5.835], [4.581, 2.198, 6.096], [8.854, 0.055, 7.262], [1.588, 1.615, 14.009], [5.715, 4.268, 13.32], [1.863, 7.658, 7.553], [7.756, 8.615, 12.465], [5.71, 8.29, 10.213], [1.119, 3.133, 13.702], [8.114, 7.74, 5.184], [9.781, 1.476, 23.51], [10.091, 3.16, 19.473], [1.1, 7.277, 18.686], [6.972, 1.474, 23.56], [9.782, 4.978, 23.508], [8.9, 8.436, 19.841], [2.042, 3.225, 21.748], [4.537, 8.475, 23.511], [7.562, 10.277, 18.676], [9.089, 8.82, 17.073], [4.736, 7.595, 15.835], [11.076, 10.223, 23.137], [8.882, 10.3, 14.5], [4.975, 0.444, 16.216], [4.532, 1.481, 23.506], [8.643, 4.962, 19.945], [8.409, 1.476, 22.037], [7.164, 1.098, 16.116], [4.573, 6.724, 21.551], [5.497, 1.147, 18.153], [9.787, 8.477, 23.51], [10.203, 0.72, 11.742], [2.174, 9.598, 13.292], [4.529, 4.978, 23.512], [6.971, 4.974, 23.561], [4.566, 3.232, 21.551], [9.9, 6.666, 19.452], [5.826, 6.725, 23.137], [5.578, 3.996, 15.359], [3.16, 4.976, 22.035], [2.151, 1.144, 18.441], [9.616, 10.346, 19.318], [7.336, 8.332, 17.976], [7.292, 3.226, 21.747], [11.078, 6.725, 23.132], [2.32, 4.126, 14.127], [11.003, 1.372, 19.682], [8.543, 1.642, 19.866], [1.568, 3.11, 18.298], [9.818, 3.224, 21.553], [4.731, 6.718, 19.317], [7.465, 1.751, 17.952], [8.408, 4.976, 22.036], [4.897, 10.235, 19.493], [9.821, 10.224, 21.553], [1.722, 4.976, 23.558], [5.979, 9.042, 16.677], [9.603, 9.405, 12.249], [1.721, 1.474, 23.564], [6.978, 8.477, 23.562], [7.295, 10.224, 21.745], [5.821, 3.226, 23.135], [5.902, 8.413, 19.496], [4.855, 2.26, 15.332], [7.297, 6.727, 21.75], [5.829, 10.224, 23.135], [2.045, 10.226, 21.748], [4.571, 10.222, 21.554], [3.352, 8.416, 19.947], [9.821, 6.727, 21.55], [1.1, 9.822, 18.542], [3.164, 8.476, 22.037], [3.158, 1.476, 22.038], [6.216, 3.684, 17.429], [3.416, 1.223, 19.917], [2.048, 6.727, 21.743], [10.413, 8.277, 13.57], [11.072, 3.224, 23.137], [8.646, 3.47, 18.041], [8.413, 8.476, 22.038], [1.728, 8.474, 23.56], [9.539, 0.955, 17.368], [4.171, 5.474, 15.64], [0.634, 6.064, 14.699], [8.56, 3.464, 14.039], [2.341, 5.587, 15.117], [11.083, 4.968, 19.502], [10.312, 6.06, 12.101], [6.028, 6.538, 17.522], [3.732, 9.469, 15.405], [7.61, 4.087, 15.322], [6.076, 7.316, 14.315], [3.287, 5.238, 19.53], [7.275, 4.994, 18.359], [5.789, 10.42, 14.267], [10.227, 3.355, 14.522], [8.49, 6.507, 17.977], [2.178, 10.606, 14.926], [6.094, 5.27, 19.738], [3.567, 9.964, 18.027], [1.998, 4.837, 18.425], [1.827, 5.34, 16.796], [9.56, 10.172, 16.144], [7.294, 0.663, 14.399], [2.35, 8.503, 18.438], [8.535, 6.549, 13.963], [6.708, 6.257, 11.881]]}, "run_times": ["melt and quench of 2 cells with the learned potential PET-MAD, 64 runs (169 atoms): 2,138 to 6,758 s each on 4 vCPUs (AMD EPYC, Intel Xeon).", "r²SCAN relaxation, 127 runs (169 atoms): 109 to 902 s each on 16 vCPUs (AMD EPYC, Intel Xeon).", "HSE06 single point, 4 runs (169 atoms): 449 to 876 s each on 16 vCPUs (AMD EPYC, Intel Xeon)."]}